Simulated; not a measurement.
{"formula": "Rb6AuH3Cl2", "space_group": "C2/m", "property": "band gap", "method": {"name": "HSE06, without phonons or spin–orbit coupling, but for the values that name the coupling", "program": "dft", "known_error": "In our tests on 150 semiconductors to which it gave 1 to 4 eV, HSE06 missed the measured gap by 0.3 eV on average, and was up to about 1 eV too narrow in ionic ones."}, "notes": ["The change that spin–orbit coupling makes to the gap is from HSE06 made self-consistent with it.", "In our tests on 16 gaps under 4 eV, HSE06 with the coupling was 0.2 eV narrower than measured on average, and it can be 1 eV narrower in an ionic crystal.", "Coordinates of k are in the reciprocal axes of the conventional cell."], "values": {"band_gap_eV": 3.52, "gap_type": "direct", "valence_top_at": "zone-boundary point k = (0.5, 0.5, 0)", "conduction_bottom_at": "zone-boundary point k = (0.5, 0.5, 0)", "least_direct_gap_eV": 3.52, "band_gap_with_spin_orbit_eV": 3.45, "least_direct_gap_with_spin_orbit_eV": 3.45}, "structure": {"cell": {"a": 19.554, "b": 4.433, "c": 9.015, "beta": 103.79}, "sites": [["Rb", "4i", 0.1625, 0, 0.5957], ["Rb", "4i", 0.1751, 0, 0.0744], ["Rb", "4i", 0.495, 0, 0.2754], ["Au", "2a", 0, 0, 0], ["H", "2c", 0, 0, 0.5], ["H", "4i", 0.3327, 0, 0.1691], ["Cl", "4i", 0.3335, 0, 0.6653]], "relaxed_in": "r²SCAN+rVV10", "starting_structure": "a calculated one from the Alexandria database"}, "ground_state": {"method": "r²SCAN+rVV10", "program": "dft", "energy_above_hull_meV_per_atom": 37, "band_gap_eV": 3.05, "band_gap_with_spin_orbit_eV": 2.96, "magnetic_order": "none"}, "notes_on_the_results": {"notes": ["The valence bands are as high at a point near k = (0, 0.45, 0), to within 0.01 eV."]}, "run_times": {"this_property": ["HSE06 single point with band energies, 2 runs (12 atoms): 14 s (10 k-points, bands at 2 k-points) and 16 s (15 k-points, bands at 7 k-points) on 16 vCPUs (Intel Xeon).", "HSE06+SOC single point with band energies (12 atoms, 10 k-points, bands at 2 k-points): 70 s on 16 vCPUs (Intel Xeon).", "Together these used 27 vCPU-minutes."]}}